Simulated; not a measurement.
{"formula": "Ba2Mg6Zn", "space_group": "C2/m", "property": "electric field gradients and quadrupole couplings", "method": {"name": "r²SCAN", "program": "dft", "known_error": "In our tests on 74 crystals, 83 quadrupole couplings of various elements lay typically 10% from the measured ones, and within 25% four times in five, though small ones can be far off."}, "notes": ["The gradients are for atoms at rest. Vzz is the tensor's principal value of largest size. A coupling is the size of eQVzz/h, for the isotope's tabulated quadrupole moment Q (Stone, IAEA, INDC(NDS)-0833, 2021). A site's number counts its element's sites in the structure's order."], "caution": "Some of these results are doubtful; see the notes after them.", "structure": {"cell": {"a": 10.501, "b": 6.884, "c": 7.401, "beta": 96.03}, "sites": [["Ba", "4i", 0.3387, 0, 0.1082], ["Mg", "4i", 0.1212, 0, 0.6872], ["Mg", "8j", 0.117, 0.2737, 0.3706], ["Zn", "2a", 0, 0, 0]], "relaxed_in": "r²SCAN", "starting_structure": "a calculated one from the Alexandria database"}, "values": {"sites": {"Ba": {"Vzz_1e21_V_per_m2": 4.86, "asymmetry": 0.92, "isotope": "137Ba", "quadrupole_coupling_size_MHz": 27.7, "highest_NQR_line_MHz": 15.7}, "Mg1": {"Vzz_1e21_V_per_m2": 0.49, "asymmetry": 0.6, "isotope": "25Mg", "quadrupole_coupling_size_MHz": 2.37, "highest_NQR_line_MHz": 0.671}, "Mg2": {"Vzz_1e21_V_per_m2": 0.69, "asymmetry": 0.98, "isotope": "25Mg", "quadrupole_coupling_size_MHz": 3.33, "highest_NQR_line_MHz": 0.885}, "Zn": {"Vzz_1e21_V_per_m2": -2.92, "asymmetry": 0.89, "Vzz_axis": "at 15° to its shortest bond (to Mg)", "isotope": "67Zn", "quadrupole_coupling_size_MHz": 8.6, "highest_NQR_line_MHz": 2.32}}}, "ground_state": {"method": "r²SCAN", "program": "dft", "energy_above_hull_meV_per_atom": 86, "magnetic_order": "none"}, "notes_on_the_results": {"notes": ["At Ba, Mg1 and Mg2, a coarser mesh of k-points may change the gradient by up to a quarter, or by 0.04 × 10²¹ V/m² where it is small.", "Where the asymmetry is near 1, Vzz's sign and axis say little."]}, "run_times": {"this_property": ["r²SCAN single point with electric field gradients, 2 runs (9 atoms): 21 s (700 k-points) and 33 s (1,521 k-points) on 16 vCPUs (AMD EPYC)."]}}